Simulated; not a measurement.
{"material": "perovskite SrHfO₃ with 6 Ca for Sr in 8 formula units, with its cations in a quasi-random order, stress-free", "wanted": "its permittivity, soft modes and gap, as a capacitor's dielectric", "series": ["perovskite SrMO₃ with 6 Ca for Sr in 8 formula units, with its cations in a quasi-random order, stress-free: M changes", "perovskite SrHfO₃ with 6 M for Sr in 8 formula units, with its cations in a quasi-random order, stress-free: M changes", "perovskite SrHfO₃ with n times 1 Ca for Sr, with its cations in a quasi-random order, stress-free: the share changes", "perovskite AHfO₃ with 6 Ca for A in 8 formula units, with its cations in a quasi-random order, stress-free: A changes"], "method": "Plane-wave PAW DFT in VASP 6.6.1 (a patched build, r10), at 0 K and without spin, in a neutral periodic cell, Sr₂Ca₆Hf₈O₂₄. It has a cutoff of 600 eV, mostly the GW potentials, a correction for Pulay stress, and 8 k-points, moved a quarter of a step off Γ. Its cations' order is the one in that cell whose pair correlations are nearest to a random alloy's. The learned potential PET-MAD searched for distortions from 34 shaken starts, and PBEsol relaxed its lowest 2 minima and went on from the lowest. As the cell repeats, its remaining Sr atoms form endless rows of sites under 4 Å apart. Each functional relaxed the atoms and the lattice itself, and went on downhill wherever a vibration at Γ was unstable, alone or with a strain, whose stiffness was taken from the learned potential. So only distortions with this cell's period were tried. Force constants are by central differences: along all 117 directions in PBEsol, and along the soft and polar ones (16 in r²SCAN+rVV10 and 18 in the LDA) in the others, with PBEsol's between the rest. Optical permittivities and Born charges are by perturbation theory, which VASP doesn't have for meta-GGAs. So each permittivity that is labelled r²SCAN+rVV10 has that functional's structure and forces, but PBEsol's optical part and Born charges on that structure. For fields of 1 MV/cm, the atoms are relaxed at fixed strain under the field's forces on their zero-field Born charges, with the symmetry that the field leaves. Gaps are on a finer mesh through Γ. A hybrid's is for the r²SCAN+rVV10 structure, as PBEsol's gap there plus the hybrid's change from it on a coarse mesh. The dielectric-dependent hybrid is PBE0 with its share of exact exchange set to 1 over PBEsol's mean optical permittivity there.", "definitions": "Permittivities are relative and at fixed strain, for one domain with classical ions at 0 K, and have no part from moving walls, hopping defects or carriers. a, b and c are the conventional axes of the ideal perovskite structure, as this cell deforms them. Where it shears them, values along a, b and c are along the three perpendicular directions that lie nearest to them. A mean is a third of the trace. A numerical range is for every force constant being 0.1 eV/Å² stiffer or softer, and a permittivity is given as over a value where a direction that carries a dipole is too flat to resolve. The permittivity between two fields is the change in electric displacement over the change in field, each applied to the relaxed cell. An axis's soft mode is the lowest transverse vibration that gives at least a tenth of the ions' permittivity along it, or else the one that gives most. Where several give about a tenth, a slight change in the forces can change which that is. A negative frequency is an imaginary one. A polar distortion is one that allows a polarisation which the ions on their ideal sites wouldn't, and may be only a dopant's off-centring. Shifts are from the nearest ideal sites, less the anions' mean shift. Their polarisation has no part from the electrons, and includes that of the atoms that move around a dopant or vacancy, which isn't ferroelectricity. Space groups hold within 0.012 Å, and coordinations are Hoppe's effective ones. A cell's framework is the bonds of the cations on Hf's sites, up to 1.3 times each one's mean length. The cell counts as its phase while it keeps most of the ideal framework's bonds, gains few others, and keeps roughly its shape, so it may be tilted, distorted, or rebuilt around a dopant.", "known_errors": ["Against measurements, where the first method is judged by marks that were set beforehand. In these checks alone, a cell with any polar distortion counts as having a 1/ε of 0, since none of the measured crystals is ferroelectric.", "1/ε of zirconates, hafnates, scandates and like perovskites at room temperature, in r²SCAN+rVV10, PBEsol and the LDA: 22 values are off by a mean 10%, 13% and 11%, or with signs −2.5%, −8% and −2.3% (mark 20%). That passes.", "1/ε between undoped oxides or their axes, in r²SCAN+rVV10, PBEsol and the LDA: 20 changes are off by 23%, 24% and 26% of their mean size (mark 50%); the sign is right in 20, 20 and 20 of 20 (mark 80%). That passes. Scored again afterwards, with each polar cell's own permittivity: 20 changes are off by 24%, 26% and 26% of their mean size; the sign is right in 20, 19 and 20 of 20.", "1/ε with doping or alloying, in rutile, perovskites and MgO, where Al in rutile has only a sign, in r²SCAN+rVV10, PBEsol and the LDA: 7 changes are off by 132%, 122% and 136% of their mean size (mark 50%); the sign is right in 8, 5 and 7 of 10 (mark 80%). That misses. Scored again afterwards, with each polar cell's own permittivity: 7 changes are off by 62%, 72% and 63% of their mean size; the sign is right in 8, 6 and 7 of 10.", "The permittivity in a field has no check against measurements for such oxides.", "Undoped oxides' soft modes at room temperature, in r²SCAN+rVV10, PBEsol and the LDA: 11 values are off by a mean 17%, 27% and 15%, or with signs −14%, −27% and −9% (mark 15%). That misses.", "Undoped oxides' lattice constants at room temperature, in r²SCAN+rVV10, PBEsol and the LDA: 12 values are off by a mean 0.2%, 0.3% and 1.2%, or with signs −0.2%, −0.3% and −1.2% (mark 0.5%). That passes.", "Undoped oxides' optical permittivity, which for the first method is PBEsol's on its structure, in r²SCAN+rVV10, PBEsol and the LDA: 7 values are off by a mean 15%, 16% and 15%, or with signs 15%, 16% and 15% (mark 10%). That misses.", "Undoped oxides' gaps, mostly optical ones, in HSE06, the dielectric-dependent hybrid, r²SCAN+rVV10, PBEsol and the LDA: 18 values are off by a mean 8%, 6%, 29%, 42% and 40%, or with signs −2.6%, 3.0%, −29%, −42% and −40% (mark 10%); 11 changes are off by 38%, 20%, 38%, 48% and 43% of their mean size (mark 50%); the sign is right in 10, 11, 10, 9 and 10 of 11 (mark 80%). That passes.", "A ferroelectric cell's permittivity is that of one frozen domain. So a dopant or strain that makes it more polar can lower it here, and yet raise it at room temperature, by bringing the Curie point nearer. No such permittivity has a check against measurements.", "A finer k-mesh moved a soft mode's force constant by up to 0.1 eV/Å² in rutile, anatase and SrTiO₃, which is about 3% of a permittivity of 100, and 30% of one of 1,000. Equivalent axes can differ by as much. Four cases were repeated whole on finer meshes, which moved their gaps by under 1%.", "In the first 63 repeats in Quantum ESPRESSO, with other potentials, PBEsol's 1/ε differed by a median 3%. Soft crystals differed more: KTaO₃'s permittivity was about 330 here and 2,500 there, and BaO's 109 and 75.", "A doped cell is one arrangement, and not an average over them. So the arrangement, and the cell's shape, can decide the sign of a change, and of a trend with the share.", "The learned potential slightly favours polar forms. Of the first 135 cells that were searched again from another seed, two ended lower, by 1 and 4 meV per formula unit. "], "static_permittivity_along_a_b_c": {"r²SCAN+rVV10": [22.9, 25.9, 32.8], "PBEsol": [24.8, 28.4, 37.8], "LDA": [23.2, 26.4, 35.5]}, "mean_static_permittivity": {"r²SCAN+rVV10": 27.2, "PBEsol": 30.3, "LDA": 28.4}, "optical_permittivity_along_a_b_c": {"PBEsol on the r²SCAN+rVV10 structure": [4.48, 4.44, 4.4], "PBEsol": [4.48, 4.45, 4.4], "LDA": [4.51, 4.48, 4.43]}, "along c (the most polarisable axis in PBEsol)": {"static_permittivity's_numerical_range": {"r²SCAN+rVV10": [31.4, 34.4], "PBEsol": [35.9, 40.3], "LDA": [33.7, 37.6]}, "permittivity_between_fields_of_±1_MV_per_cm": {"r²SCAN+rVV10": 32.6, "PBEsol": 37.8, "LDA": 35.4}, "polarisation_gained_in_each_field_uC_per_cm2": {"r²SCAN+rVV10": [2.8, 2.8], "PBEsol": [3.26, 3.26], "LDA": [3.05, 3.05]}, "energy_stored_in_each_field_J_per_cm3": {"r²SCAN+rVV10": [1.39, 1.39], "PBEsol": [1.63, 1.63], "LDA": [1.52, 1.52]}}, "soft_mode_along_a_b_c_per_cm": {"r²SCAN+rVV10": [192, 107, 93], "PBEsol": [183, 102, 88], "LDA": [190, 104, 90]}, "its_share_of_the_ions'_permittivity": {"r²SCAN+rVV10": [0.19, 0.12, 0.16], "PBEsol": [0.21, 0.13, 0.19], "LDA": [0.14, 0.14, 0.19]}, "the_cell's_lowest_and_highest_optical_vibration_per_cm": {"PBEsol": [58, 795]}, "gap_eV": {"r²SCAN+rVV10": 4.98, "PBEsol": 4.38, "LDA": 4.35, "HSE06": 6.09, "dielectric-dependent hybrid": 6.61}, "dielectric-dependent_hybrid's_share_of_exact_exchange": 0.225, "space_group": {"r²SCAN+rVV10": "P2_1/m", "PBEsol": "P2_1/m", "LDA": "P2_1/m"}, "a_b_c_A": {"r²SCAN+rVV10": [4.01, 4.003, 3.997], "PBEsol": [4.008, 4.0, 3.995], "LDA": [3.974, 3.964, 3.957]}, "angles_deg": {"r²SCAN+rVV10": [90.0, 90.0, 91.4], "PBEsol": [90.0, 90.0, 91.5], "LDA": [90.0, 90.0, 91.6]}, "volume_per_formula_unit_A3": {"r²SCAN+rVV10": 64.15, "PBEsol": 64.02, "LDA": 62.3}, "mean_polar_shift_of_Hf_along_a_b_c_A": {"r²SCAN+rVV10": [0.0, 0.0, 0.0], "PBEsol": [0.0, 0.0, 0.0], "LDA": [0.0, 0.0, 0.0]}, "mean_angle_at_the_anions_that_join_octahedra_deg": {"r²SCAN+rVV10": 148.6, "PBEsol": 148.2, "LDA": 147.3}, "what_explains_them_in_r²SCAN+rVV10": {"by_element": {"Ca": {"mean_bond_A": 2.466, "shortest_bond_A": 2.331, "coordination": 6.5, "largest_shift_A": 0.3, "mean_PBEsol_born_charge_along_a_b_c_e": [2.54, 2.4, 2.39]}, "Sr": {"mean_bond_A": 2.581, "shortest_bond_A": 2.438, "coordination": 7.2, "largest_shift_A": 0.23, "mean_PBEsol_born_charge_along_a_b_c_e": [2.36, 2.62, 2.4]}, "Hf": {"mean_bond_A": 2.079, "shortest_bond_A": 2.062, "coordination": 6.0, "largest_shift_A": 0.04, "mean_PBEsol_born_charge_along_a_b_c_e": [5.68, 5.61, 5.6]}, "O": {"largest_shift_A": 0.62, "mean_PBEsol_born_charge_along_a_b_c_e": [-2.72, -2.69, -2.66]}}, "framework's_bonds": {"ideal": 48, "lost": 0, "new": 0}, "valence_edge": {"over_the_mean_potential_at_the_oxygen_cores_eV": 121.47, "elements'_shares": {"O": 0.94, "Hf": 0.05}}, "conduction_edge": {"over_the_mean_potential_at_the_oxygen_cores_eV": 126.46, "elements'_shares": {"Hf": 0.84, "O": 0.07, "Ca": 0.06}}}, "changes": {"from": "perovskite SrHfO₃, stress-free", "1000 over the mean static permittivity": {"r²SCAN+rVV10": 0.4, "PBEsol": -0.3, "LDA": -0.7, "methods_agree_on_the_sign": "too close to tell"}, "the permittivity between fields of ±1 MV/cm along the most polarisable axis": {"r²SCAN+rVV10": 4.5, "PBEsol": 6.4, "LDA": 6.2, "methods_agree_on_the_sign": "yes"}, "the gap, in eV": {"r²SCAN+rVV10": 0.2, "PBEsol": 0.2, "LDA": 0.21, "HSE06": 0.23, "dielectric-dependent hybrid": 0.22, "methods_agree_on_the_sign": "yes"}}, "r²SCAN+rVV10_structure": {"cell_A": [[8.019, -0.1, 0.0], [-0.1, 8.006, 0.0], [0.0, 0.0, 7.995]], "fractional_positions": {"Ca": "0.0327 0.9824 0.0000; 0.9673 0.0176 0.5000; 0.0172 0.4711 0.0000; 0.9828 0.5289 0.5000; 0.5169 0.9709 0.0000; 0.4831 0.0291 0.5000", "Sr": "0.5229 0.4829 0.0000; 0.4771 0.5171 0.5000", "Hf": "0.2459 0.2464 0.2502; 0.2459 0.2464 0.7498; 0.2488 0.7522 0.2504; 0.2488 0.7522 0.7496; 0.7512 0.2478 0.2496; 0.7512 0.2478 0.7504; 0.7541 0.7536 0.2498; 0.7541 0.7536 0.7502", "O": "0.2673 0.3116 0.0000; 0.9969 0.1959 0.2000; 0.2961 0.0003 0.1912; 0.2165 0.1791 0.5000; 0.9969 0.1959 0.8000; 0.2961 0.0003 0.8088; 0.1851 0.7129 0.0000; 0.0031 0.8041 0.3000; 0.2006 0.4986 0.3006; 0.3116 0.7893 0.5000; 0.0031 0.8041 0.7000; 0.2006 0.4986 0.6994; 0.6884 0.2107 0.0000; 0.4989 0.2884 0.2949; 0.7039 0.9997 0.3088; 0.8149 0.2871 0.5000; 0.4989 0.2884 0.7051; 0.7039 0.9997 0.6912; 0.7835 0.8209 0.0000; 0.5011 0.7116 0.2051; 0.7994 0.5014 0.1994; 0.7327 0.6884 0.5000; 0.5011 0.7116 0.7949; 0.7994 0.5014 0.8006"}}, "run_times": ["a search with the learned potential PET-MAD, 3 runs (20 to 40 atoms): 56 to 184 s each on 16 vCPUs (AMD EPYC, Intel Xeon).", "PBEsol relaxation in VASP, 3 runs (40 atoms): 227 to 362 s each on 32 vCPUs (AMD EPYC).", "PBEsol forces on displaced atoms in VASP, 5 runs (40 atoms): 1,085 to 1,857 s each on 32 vCPUs (AMD EPYC, Intel Xeon).", "r²SCAN+rVV10 relaxation in VASP (40 atoms): 866 s on 32 vCPUs (AMD EPYC).", "PBEsol permittivity and Born charges by perturbation theory in VASP, 2 runs (40 atoms): 942 to 1,498 s each on 32 vCPUs (AMD EPYC, Intel Xeon).", "r²SCAN+rVV10 forces on displaced atoms in VASP, 3 runs (40 atoms): 1,022 to 1,173 s each on 32 vCPUs (AMD EPYC).", "r²SCAN+rVV10 relaxation under constant forces in VASP (40 atoms): 1,316 s on 32 vCPUs (AMD EPYC).", "r²SCAN+rVV10 levels on a fine mesh in VASP (40 atoms): 631 s on 32 vCPUs (AMD EPYC).", "PBEsol relaxation under constant forces in VASP (40 atoms): 383 s on 32 vCPUs (AMD EPYC).", "PBEsol levels on a fine mesh in VASP, 2 runs (40 atoms): 351 to 818 s each on 32 vCPUs (AMD EPYC, Intel Xeon).", "LDA relaxation in VASP (40 atoms): 385 s on 32 vCPUs (AMD EPYC).", "LDA forces on displaced atoms in VASP, 3 runs (40 atoms): 266 to 658 s each on 32 vCPUs (AMD EPYC, Intel Xeon).", "LDA permittivity and Born charges by perturbation theory in VASP (40 atoms): 1,496 s on 32 vCPUs (Intel Xeon).", "LDA relaxation under constant forces in VASP (40 atoms): 346 s on 32 vCPUs (AMD EPYC).", "LDA levels on a fine mesh in VASP (40 atoms): 540 s on 32 vCPUs (AMD EPYC).", "HSE06 single point in VASP, 3 runs (20 to 40 atoms): 391 to 893 s each on 32 vCPUs (AMD EPYC).", "dielectric-dependent hybrid single point in VASP (40 atoms): 994 s on 32 vCPUs (Intel Xeon).", "PBEsol relaxation in VASP, 4 runs (20 atoms): 111 to 195 s each on 16 vCPUs (AMD EPYC, Intel Xeon).", "PBEsol forces on displaced atoms in VASP, 4 runs (20 atoms): 451 to 791 s each on 16 vCPUs (AMD EPYC, Intel Xeon).", "r²SCAN+rVV10 relaxation in VASP, 2 runs (20 atoms): 703 to 967 s each on 16 vCPUs (AMD EPYC).", "PBEsol permittivity and Born charges by perturbation theory in VASP, 2 runs (20 atoms): 519 to 544 s each on 16 vCPUs (AMD EPYC).", "r²SCAN+rVV10 forces on displaced atoms in VASP, 4 runs (20 atoms): 689 to 811 s each on 16 vCPUs (AMD EPYC).", "LDA relaxation in VASP, 2 runs (20 atoms): 231 to 301 s each on 16 vCPUs (AMD EPYC).", "LDA forces on displaced atoms in VASP, 5 runs (20 atoms): 120 to 584 s each on 16 vCPUs (AMD EPYC).", "PBEsol levels on a fine mesh in VASP, 2 runs (20 atoms): 204 to 229 s each on 16 vCPUs (AMD EPYC)."]}